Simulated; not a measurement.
{"material": "ZnO with uncompensated vacancies on 4.17% of the O sites, stress-free", "series": ["ZnO with n uncompensated anion vacancies, in a cell of 48 formula units, stress-free: the number n changes"], "method": "Plane-wave PAW DFT in our DFT code, with static nuclei, in a neutral periodic cell of 48 formula units, Zn48O46. Structures were searched with the learned potential PET-MAD, which also proposed the steps, and relaxed on r²SCAN+rVV10's forces at the k-point (¼, ¼, ¼). Values in r²SCAN, PBEsol and LDA are each relaxed again in that functional, on its own lattice, and HSE06's are single points on the r²SCAN+rVV10 structures. Energies, gaps and charges are taken on four k-points that include Γ, after a search for lower electronic states, which also tries spin in the main method, and in the others if the gap is narrow. A gap is between the last filled and the first empty level there, a defect's included. The smooth cutoff is centred at 570 eV, or 510 eV in HSE06. The cell's size and c/a are free, and it keeps its hexagonal shape. Coordinations are Hoppe's effective ones, with their weighted bond lengths. The dopants' and vacancies' sites aren't searched again in the reversed state, so it can differ in energy. Uniform reversal is a climbing elastic band on which the columns of atoms along c are held in step. The atoms are otherwise free. A barrier is its top over the starting state. That top wasn't tested for a second unstable direction, so a lower way may lie beside it. The polarisation is half the charge that a reversal moves along c, by Berry phases. Those phases, and the images' and the reversed state's energies, are at (¼, ¼, ¼). The steepest slope is the field along c at which the band's own path would run downhill throughout. Nothing is relaxed in a field, so it only estimates the intrinsic coercive field. Real films switch by nuclei and moving walls, at lower fields. The free path holds no atoms, and its barrier depends on the cell's size. It was searched with PET-MAD, on which its way between the saddles rests. The other methods have only the saddle that is highest in the main one.", "known_errors": ["The checks against measurements give mean differences, for r²SCAN+rVV10 unless another method is named. Our marks were set beforehand. A value's is in brackets, and changes between compositions or stresses have to be within 50% of their size, with 80% going the right way.", "The polarisation, against the remanent one of AlScN, AlBN, AlYN, AlGdN, GaScN and ZnMgO films: 7% off on 15 values (mark 10%); the changes are 37% off; 6 of 6 go the right way. This met our marks.", "The steepest slope of a uniform reversal's energy against its polarisation, in stress-free cells, against alloy films' coercive fields: 4.0 times as large on 9 values (mark 50%). This missed our marks. In clamped AlScN it's 6 times. Films switch by nuclei and moving walls.", "That slope's relative changes, against those of coercive fields: the changes are 39% off; 12 of 14 go the right way. This met our marks.", "Barriers have no measured values. Other dopants weren't checked, nor the effects of vacancies.", "VASP's r²SCAN+rVV10 differs by 1% on 6 barriers (of 228 meV per formula unit on average).", "In undoped crystals, on 24 barriers (of 409 meV per formula unit on average), the differences from the RPA are 3% for r²SCAN+rVV10, 4% for r²SCAN, 8% for PBEsol, 4% for LDA and 2% for HSE06.", "The free path is searched twice, the second time harder, and the lower sound one is kept. ", "Our DFT code warns that the Berry phases' mesh is coarse, but 2×2×4 k-points changed 7 polarisations by 0.2% at most.", "Another quasi-random arrangement of the dopants changed 12 uniform barriers by 4% on average, and 19 meV per formula unit at most."], "starting_state": {"r²SCAN+rVV10": {"a_A": 3.206, "c_A": 5.151, "c_over_a": 1.607, "mean_u": 0.383, "least_and_most_buckling_of_a_column_A": [0.6, 0.61], "volume_per_cation_site_A3": 22.93, "by_element": {"Zn": {"coordination": 3.8, "bond_A": 1.968, "bader_charge_e": 1.23}, "O": {"coordination": 4.0, "bond_A": 1.967, "bader_charge_e": -1.29}}}, "gap_eV": {"r²SCAN+rVV10": 1.96, "HSE06": 2.78}}, "uniform_reversal": {"by the layered hexagonal structure": {"motion": "Each buckled layer flattens, and buckles the other way.", "barrier_meV_per_formula_unit": {"r²SCAN+rVV10": 120.7, "r²SCAN": 129.9, "PBEsol": 130.8, "LDA": 136.0, "HSE06": 137.9}, "polarisation_uC_per_cm2": {"r²SCAN+rVV10": 86.1, "r²SCAN": 85.6, "PBEsol": 86.4, "LDA": 89.0}, "steepest_slope_as_a_field_there_and_back_MV_per_cm": {"r²SCAN+rVV10": [18.7, 18.6], "r²SCAN": [20.2, 20.1], "PBEsol": [20.1, 20.3], "LDA": [20.4, 20.7]}, "reversed_state's_energy_meV_per_formula_unit": {"r²SCAN+rVV10": -0.1, "r²SCAN": -0.1, "PBEsol": -0.1, "LDA": -0.1}, "r²SCAN+rVV10": {"anions'_mean_travel_against_the_cations_A": 1.232, "effective_charge_of_an_anion_over_that_travel_e": -2.09, "images": {"charge_switched_uC_per_cm2": [0.0, 6.3, 13.7, 23.8, 37.9, 59.1, 85.8, 112.3, 133.7, 148.3, 158.4, 165.9, 172.2], "energy_meV_per_formula_unit": [0.0, 7.0, 25.5, 52.0, 82.0, 108.9, 121.1, 109.5, 82.8, 52.2, 25.6, 7.0, -0.1], "largest_force_left_eV_per_A": 0.06}}, "top": {"r²SCAN+rVV10": {"a_A": 3.384, "c_A": 4.464, "c_over_a": 1.319, "mean_u": 0.4996, "least_and_most_buckling_of_a_column_A": [0.0, 0.0], "volume_per_cation_site_A3": 22.13, "by_element": {"Zn": {"coordination": 4.2, "bond_A": 2.022, "bader_charge_e": 1.25}, "O": {"coordination": 4.3, "bond_A": 2.019, "bader_charge_e": -1.31}}}, "gap_eV": {"r²SCAN+rVV10": 1.58, "HSE06": 2.38}}}}, "lowest_free_path_found": {"search": "PET-MAD relaxed 10 paths, towards 1 reversed state. The one that was kept, by its r²SCAN+rVV10 top, began as the route by the layered hexagonal structure, taken by single columns. It has 18 high summits in PET-MAD, of which r²SCAN+rVV10 refined 3.", "barrier_meV_per_formula_unit": {"r²SCAN+rVV10": 62.2, "r²SCAN": 57.7, "PBEsol": 56.2, "LDA": 62.8, "HSE06": 52.5}, "r²SCAN+rVV10": {"barrier_eV_per_cell": 2.99, "barrier_over_the_lowest_uniform_one": 0.52, "columns_at_the_top": {"under a fifth of the way": 10, "on their way": 1, "over four fifths of the way": 12}}, "top": {"r²SCAN+rVV10": {"a_A": 3.232, "c_A": 5.163, "c_over_a": 1.597, "mean_u": 0.5114, "least_and_most_buckling_of_a_column_A": [-0.61, 0.61], "volume_per_cation_site_A3": 23.35, "by_element": {"Zn": {"coordination": 3.8, "bond_A": 1.965, "bader_charge_e": 1.24}, "O": {"coordination": 3.9, "bond_A": 1.964, "bader_charge_e": -1.29}}}, "gap_eV": {"r²SCAN+rVV10": 1.96, "HSE06": 2.81}}}, "changes": {"from": "ZnO, stress-free", "the barrier to uniform reversal by the layered hexagonal structure, in meV per formula unit": {"r²SCAN+rVV10": 13.1, "r²SCAN": 11.1, "PBEsol": 9.1, "LDA": 11.6, "HSE06": 6.7, "methods_agree_on_the_sign": "yes"}, "the barrier on the lowest free path found, in meV per formula unit": {"r²SCAN+rVV10": -4.7, "r²SCAN": -4.2, "PBEsol": -3.6, "LDA": -4.4, "HSE06": -3.2, "methods_agree_on_the_sign": "yes"}, "the polarisation that reverses by the layered hexagonal structure, in μC/cm²": {"r²SCAN+rVV10": 0.7, "r²SCAN": 0.7, "PBEsol": 0.8, "LDA": 0.7, "methods_agree_on_the_sign": "yes"}}, "r²SCAN+rVV10_structure_at_the_top_by_the_layered_hexagonal_structure": {"cell_A": [[10.151, 0.0, 0.0], [0.0, 11.722, 0.0], [0.0, 0.0, 8.927]], "fractional_positions": {"Zn": "0.0000 0.9996 0.9706; 0.1655 0.2477 0.9708; 0.0001 0.1429 0.2208; 0.1648 0.4119 0.2209; 0.0000 0.9996 0.4705; 0.1655 0.2477 0.4708; 0.0001 0.1429 0.7208; 0.1648 0.4119 0.7209; 0.0000 0.4998 0.9709; 0.1656 0.7524 0.9708; 0.0000 0.6680 0.2208; 0.1462 0.9287 0.2208; 0.0000 0.4998 0.4709; 0.1656 0.7524 0.4708; 0.0000 0.6680 0.7208; 0.1461 0.9287 0.7208; 0.3330 0.9995 0.9708; 0.4999 0.2516 0.9708; 0.3327 0.1658 0.2208; 0.4999 0.4194 0.2208; 0.3330 0.9995 0.4708; 0.4999 0.2516 0.4708; 0.3327 0.1658 0.7208; 0.4999 0.4194 0.7208; 0.3314 0.5006 0.9708; 0.5001 0.7493 0.9709; 0.3295 0.6698 0.2208; 0.5001 0.9173 0.2208; 0.3314 0.5006 0.4708; 0.5001 0.7493 0.4709; 0.3295 0.6698 0.7208; 0.5001 0.9173 0.7208; 0.6671 0.9997 0.9709; 0.8345 0.2476 0.9708; 0.6672 0.1659 0.2208; 0.8353 0.4118 0.2208; 0.6671 0.9997 0.4709; 0.8345 0.2476 0.4708; 0.6672 0.1659 0.7208; 0.8353 0.4118 0.7208; 0.6686 0.5004 0.9708; 0.8344 0.7523 0.9709; 0.6705 0.6695 0.2208; 0.8537 0.9285 0.2209; 0.6686 0.5004 0.4708; 0.8344 0.7523 0.4709; 0.6705 0.6695 0.7208; 0.8538 0.9285 0.7209", "O": "0.1603 0.2432 0.2206; 0.0000 0.1632 0.4707; 0.1661 0.4143 0.4707; 0.1603 0.2432 0.7206; 0.0000 0.1632 0.9707; 0.1661 0.4143 0.9707; 0.0000 0.5005 0.2207; 0.1636 0.7586 0.2206; 0.0000 0.6667 0.4706; 0.1644 0.9189 0.4706; 0.0000 0.5005 0.7207; 0.1636 0.7586 0.7206; 0.0000 0.6667 0.9706; 0.1644 0.9189 0.9706; 0.3274 0.9976 0.2206; 0.4999 0.2509 0.2206; 0.3340 0.1666 0.4706; 0.4999 0.4188 0.4706; 0.3274 0.9976 0.7206; 0.4999 0.2509 0.7206; 0.3340 0.1666 0.9706; 0.4999 0.4188 0.9706; 0.3302 0.5009 0.2207; 0.5000 0.7494 0.2207; 0.3314 0.6678 0.4707; 0.5001 0.9169 0.4706; 0.3302 0.5009 0.7207; 0.5000 0.7494 0.7207; 0.3314 0.6678 0.9706; 0.5001 0.9169 0.9706; 0.6726 0.9978 0.2207; 0.8397 0.2431 0.2206; 0.6660 0.1667 0.4706; 0.8340 0.4143 0.4707; 0.6726 0.9978 0.7207; 0.8397 0.2431 0.7206; 0.6660 0.1667 0.9706; 0.8340 0.4143 0.9707; 0.6698 0.5006 0.2206; 0.8363 0.7584 0.2207; 0.6686 0.6677 0.4706; 0.8356 0.9189 0.4706; 0.6698 0.5006 0.7206; 0.8363 0.7584 0.7207; 0.6686 0.6677 0.9706; 0.8356 0.9189 0.9706"}}, "run_times": ["one route's r²SCAN+rVV10 relaxations and elastic bands in our DFT code, with starts and steps from PET-MAD (94 atoms): 1,354 s on 8 vCPUs (AMD EPYC 9755).", "a search for paths with PET-MAD, and its r²SCAN+rVV10 saddles in our DFT code, 2 runs (94 atoms): 1,413 to 2,344 s each on 16 vCPUs (Intel Xeon).", "r²SCAN+rVV10 single points in our DFT code, with a search for lower electronic states and Bader charges (94 atoms): 555 s on 8 vCPUs (Intel Xeon).", "the phases, bands and saddle relaxed again in r²SCAN, in our DFT code, with steps from PET-MAD (94 atoms): 752 s on 8 vCPUs (Intel Xeon).", "r²SCAN single points in our DFT code, with a search for lower electronic states (94 atoms): 243 s on 8 vCPUs (AMD EPYC).", "the phases, bands and saddle relaxed again in PBEsol, in our DFT code, with steps from PET-MAD (94 atoms): 515 s on 8 vCPUs (Intel Xeon).", "PBEsol single points in our DFT code, with a search for lower electronic states (94 atoms): 251 s on 8 vCPUs (Intel Xeon).", "the phases, bands and saddle relaxed again in LDA, in our DFT code, with steps from PET-MAD (94 atoms): 287 s on 8 vCPUs (AMD EPYC).", "LDA single points in our DFT code, with a search for lower electronic states (94 atoms): 430 s on 8 vCPUs (Intel Xeon).", "HSE06 single points in our DFT code, with a search for lower electronic states (94 atoms): 2,142 s on 16 vCPUs (Intel Xeon).", "r²SCAN+rVV10 single points in our DFT code, with a search for lower electronic states and Berry phases (94 atoms): 341 s on 8 vCPUs (Intel Xeon).", "r²SCAN single points in our DFT code, with a search for lower electronic states and Berry phases (94 atoms): 255 s on 8 vCPUs (Intel Xeon).", "PBEsol single points in our DFT code, with a search for lower electronic states and Berry phases (94 atoms): 433 s on 8 vCPUs (Intel Xeon).", "LDA single points in our DFT code, with a search for lower electronic states and Berry phases (94 atoms): 148 s on 8 vCPUs (AMD EPYC)."]}